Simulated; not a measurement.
{"formula": "HfCoPd2", "space_group": "P4/mmm", "property": "Bader charges", "method": {"name": "r²SCAN, with Bader's analysis of the density", "program": "our DFT code", "known_error": "In our tests on over 100 crystals, our DFT code's and VASP's mean charges of an element differed by 0.01 e in the median, and by about 0.3 e at most, in perchlorates, where our DFT code's match a calculation with all the electrons."}, "notes": ["A Bader charge is not an oxidation state: in a salt it's usually smaller, and in an alloy it also counts how the atoms share the space.", "Our own script averages the atoms' charges, and gives any maximum of the density on a bond between two like atoms of a non-metal or metalloid to those atoms.", "Electrons between the atoms, as in an electride, count as an atom's unless the density has a maximum there.", "The values leave out spin–orbit coupling.", "The remaining notes are on the crystal's structure and ground state.", "r²SCAN puts the magnetic metals Cr, Fe and Co too low in energy beside many of their compounds, so one that has been made can seem unstable, most of all where that element is among its competing phases.", "r²SCAN can give a metal moments that are too large, or that the real one lacks, and can choose the wrong order."], "caution": "The crystal's structure or ground state is in some doubt; see the notes after the results.", "values": {"mean_charges_e": {"Hf": 1.73, "Co": -0.18, "Pd": -0.78}, "mean_basin_volumes_Å3": {"Hf": 12.4, "Co": 13.1, "Pd": 17.1}}, "structure": {"cell": {"a": 3.882, "c": 3.953}, "sites": [["Hf", "1a", 0, 0, 0], ["Co", "1c", 0.5, 0.5, 0], ["Pd", "2e", 0, 0.5, 0.5]], "relaxed_in": "r²SCAN", "starting_structure": "a calculated one from the Alexandria database"}, "ground_state": {"method": "r²SCAN", "program": "our DFT code", "energy_above_hull_meV_per_atom": 134, "magnetic_order": "antiferromagnetic", "kind_of_order_is_decided_in_this_method": false}, "notes_on_the_results": {"notes": ["The remaining notes are on the crystal's structure and ground state.", "The magnetic order is undecided, since the lowest states are too close to rank with confidence."]}, "run_times": {"this_property": ["Our DFT code, r²SCAN single point with Bader charges (16 atoms, 864 k-points, spin-polarised): 75 s on 16 vCPUs (AMD EPYC)."]}}